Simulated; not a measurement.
{"step": "Mo((CH3)3CN)2(N(CH3)2)* → Mo((CH3)3CN)2* + N(CH3)2*", "face": "Mo₅Si₃(110)", "about": "Part of a network of reactions for the thermal atomic layer deposition of Mo5Si3 on itself. The slab was cut from the crystal at rev-vdW-DF2's lattice (a = 9.661, c = 4.905 Å), and is 6.8 Å thick, with its lowest 39% of atoms held and Si outermost. In rev-vdW-DF2 it had the lowest surface energy of 18 endings of 3 low-index faces that aren't polar, each in its smallest cell, at chemical potentials midway between those of the film's equilibria with its two neighbouring solids. In rev-vdW-DF2's tests of this slab with Cl, CO and an adatom, a finer k-mesh than the energies' moved an energy of adsorption by up to 0.01 eV (0.7%), a wider cell (where the site was the same) by 0.010 eV (0.5%), and more held layers by 0.11 eV (5.8%), where the percentages are of those energies' mean size.", "method": "Plane-wave PAW DFT in our DFT code. rev-vdW-DF2 made the structures and vibrations, from starts that learned potentials proposed, and r²SCAN+rVV10, optB88-vdW and RPBE are single points on those structures. optB88-vdW is close kin to rev-vdW-DF2, so their agreement shows little, and RPBE has no dispersion, so it binds large fragments too weakly. A star marks what is adsorbed. Each fragment is alone in its cell on a clean face, where a film that grows is crowded and rough. Energies are electronic, with no zero-point energy unless they say so. The slab is Mo50Si40, with its lowest 35 atoms held, in a cell of 1.68 nm² by 25 Å, with a dipole correction. Its k-mesh is 2×2 shifted for structures and 3×3 shifted for energies, which are extrapolated from a Gaussian smearing of 0.2 eV. Each energy had a search for lower electronic states. rev-vdW-DF2's also tested for a magnet, and the other methods have spin only where it found one. Wavenumbers are with the slab held still, so by the reduced mass the stretch of a bond to one of its atoms is too low, by up to about half where that atom is much the lighter. Reactants and products are each at their lowest found, and apart, from runs that aren't among those timed here. Atoms count as bonded within 1.22 times the sum of their covalent radii plus 0.1 Å, and hollows of different stacking aren't told apart.", "search": "The learned potential PET-MAD began 18 scans and 40 guesses with the bonds half made, and refined the lowest, which it also tried at 24 other places. Another learned potential climbed from 32 copies of the lowest tops. DFT tried 1 of the lowest paths, and a lower one may exist. Moves between sites and conformers are taken to be faster than the step. One calculator jumped between all these structures, which is the likely cause of any warning on its trajectory's energy.", "known_errors": ["Against 15 barriers of small molecules on Ru, Rh, Ir and NiAl, derived from measurements (three are those of functionals that match molecular beams, one of them RPBE), the mean absolute error was 0.41 eV (46% of the mean size) in rev-vdW-DF2, 0.50 (55%) in r²SCAN+rVV10, 0.35 (39%) in optB88-vdW and 0.16 (18%) in RPBE. On average rev-vdW-DF2 put the 7 from the gas 0.56 eV (77%) too low, the 5 splittings on the surface 0.29 eV (31%) too low and the 3 recombinations 0.28 eV (22%) too high. In rev-vdW-DF2, 29 differences between them of over 0.2 eV (0.87 on average) were 58% off, and 86% had the right sign. So rev-vdW-DF2 missed our pass mark (0.2 eV and 25%, with differences under 50% off and 85% right in sign). RPBE met it. Trends between faces are barely tested. No measured case had a halogen, a precursor or a large ligand, or was on Mo or a silicide.", "In all 26 whole reactions that were checked against tabulated enthalpies (of metal halides, carbonyls and RuO₄), all four methods put the way from the gaseous precursor to the film too far uphill, by a mean 1.6 to 1.9 eV a molecule (47% to 57% of the mean size). Their spread doesn't show this error, and how it's shared among the steps is unknown.", "A random 162 steps were searched again on PET-MAD alone, about three times as hard and from another seed. In rev-vdW-DF2 its top was over 0.1 eV lower (about 14% of a typical barrier) in 24, and that much higher in 11. Only 10 of the lower ones were converged saddles that lead to the products, and those were at most 0.5 eV lower.", "As a test of the program alone, VASP made r²SCAN+rVV10 single points on the same structures for 1099 steps of smaller fragments without spin. Its barriers differed from our DFT code's by a mean 0.004 eV (0.6% of their mean size), and by at most 0.03."], "outcome": "The top is a saddle that was converged on DFT's forces, with a negative curvature along its mode. DFT relaxations from its two sides gave the structures before and after it. Those could stop at 0.05 eV/Å, so either may be a shelf and no true minimum.", "top_above_the_reactants_eV": {"rev-vdW-DF2": 0.16, "r²SCAN+rVV10": 0.18, "optB88-vdW": 0.15, "RPBE": 0.02, "range": "0.16 eV, 125% of their mean size (0.03 eV without RPBE)"}, "reaction_energy_eV": {"rev-vdW-DF2": -1.44, "r²SCAN+rVV10": -1.51, "optB88-vdW": -1.38, "RPBE": -1.03, "range": "0.48 eV, 36% of their mean size (0.13 eV without RPBE)", "signs": "agree"}, "rates": {"about": "By transition-state theory, at kT/h over the highest in free energy of the top and the two sides, with no tunnelling, diffusion or count of equivalent paths. Where two fragments meet, a constant is per site, and is to be multiplied by both coverages. The adsorbate's atoms vibrate harmonically on a rigid slab, with imaginary modes and those under 50 cm⁻¹ raised to that, which understates the entropy of what is loosely bound.", "°C": [200, 300, 400], "forward": {"rev-vdW-DF2_zero_point_change_to_the_top_eV": -0.04, "rev-vdW-DF2_prefactor_over_the_top_at_300_°C_per_s": "1.3e+13", "log10_rate_constant_per_s": {"rev-vdW-DF2": [11.8, 12.1, 12.3], "r²SCAN+rVV10": [11.5, 11.9, 12.1], "optB88-vdW": [11.9, 12.1, 12.3], "RPBE": [13.0, 13.1, 13.1], "range": [1.5, 1.2, 1.0], "range_without_RPBE": [0.4, 0.2, 0.2]}}, "backward": {"rev-vdW-DF2_zero_point_change_to_the_top_eV": 0.03, "rev-vdW-DF2_prefactor_over_the_top_at_300_°C_per_s": "2.1e+13", "log10_rate_constant_per_s": {"rev-vdW-DF2": [-4.1, -1.0, 1.2], "r²SCAN+rVV10": [-5.0, -1.8, 0.5], "optB88-vdW": [-3.3, -0.4, 1.7], "RPBE": [1.5, 3.6, 5.1], "range": [6.5, 5.4, 4.6], "range_without_RPBE": [1.7, 1.4, 1.2]}}}, "in_rev-vdW-DF2": {"apart": {"Mo((CH3)3CN)2(N(CH3)2)*": "Mo to 3 Mo and 3 Si; N to 2 Mo; N to 1 Si", "Mo((CH3)3CN)2*": "Mo to 3 Mo and 3 Si; N to 2 Mo (×2)", "N(CH3)2*": "N to 2 Mo"}, "along_the_path": {"before": {"eV_against_the_top_on_the_structures_mesh": -0.15, "parting_Mo1–N34_Å": 2.35, "bonded": "Mo to 3 Mo and 3 Si; N to 2 Mo; N to 1 Si"}, "top": {"eV_against_the_top_on_the_structures_mesh": 0.0, "parting_Mo1–N34_Å": 2.89, "bonded": "Mo to 3 Mo and 3 Si; N to 2 Mo; N to 1 Si"}, "after": {"eV_against_the_top_on_the_structures_mesh": -0.29, "parting_Mo1–N34_Å": 3.79, "bonded": "Mo to 3 Mo and 3 Si; N to 2 Mo; N to 1 Si"}}, "at_the_top": {"bonds_to_the_slab_Å": {"Mo1–Si(s)": [2.42, 2.78, 2.88], "Mo1–Mo(s)": [2.98, 3.32, 3.38], "N29–Mo(s)": [2.13, 2.19], "N34–Si(s)": [1.82]}, "own_bonds_Å": {"C2–C6": 1.54, "C6–C7": 1.54, "C6–C11": 1.54, "Mo1–N15": 1.77, "C6–N15": 1.45, "C16–C20": 1.53, "C20–C21": 1.53, "C20–C25": 1.54, "Mo1–N29": 2.12, "C20–N29": 1.52, "C30–N34": 1.47, "N34–C35": 1.46}, "bader_charge_e": -0.88, "bader_charges_e": {"Mo1": 1.21, "C2": 0.02, "C6": 0.37, "C7": 0.03, "C11": 0.02, "N15": -0.99, "C16": 0.01, "C20": 0.31, "C21": 0.0, "C25": -0.01, "N29": -1.14, "C30": 0.32, "N34": -1.35, "C35": 0.32}, "work_function_eV": {"clean": 4.94, "with_it": 3.92}, "d_band_centre_of_the_bonded_atoms_when_clean_eV": -0.34, "largest_move_of_a_slab_atom_Å": 0.3, "wavenumbers_cm-1": "81i 56 62 82 89 94 103 119 120 127 144 148 164 173 180 195 207 211 231 243 247 260 266 291 293 309 324 332 354 360 381 387 393 479 490 514 522 536 552 565 752 784 827 888 894 898 899 908 923 928 997 1000 1003 1008 1022 1066 1079 1110 1119 1135 1164 1174 1181 1194 1204 1207 1327 1330 1335 1337 1360 1367 1378 1401 1408 1410 1414 1417 1419 1424 1426 1429 1431 1436 1439 1442 1447 1451 1455 1460 2878 2884 2887 2924 2942 2944 2945 2950 2951 2958 2963 2986 2999 3001 3002 3004 3007 3011 3017 3029 3039 3051 3061 3085", "structure_Å": "Mo1 0.00 0.00 1.03; C2 0.35 -3.36 3.30; H3 1.39 -3.03 3.43; H4 0.29 -3.91 2.35; H5 0.09 -4.05 4.11; C6 -0.66 -2.19 3.30; C7 -0.59 -1.48 4.67; H8 0.43 -1.13 4.87; H9 -0.89 -2.18 5.46; H10 -1.27 -0.62 4.70; C11 -2.06 -2.79 3.06; H12 -2.85 -2.06 3.23; H13 -2.21 -3.64 3.75; H14 -2.14 -3.17 2.03; N15 -0.33 -1.22 2.27; C16 2.97 -0.78 3.00; H17 3.67 -1.45 2.47; H18 3.38 -0.55 3.99; H19 2.02 -1.31 3.12; C20 2.75 0.51 2.21; C21 4.10 1.21 2.07; H22 4.01 2.17 1.54; H23 4.84 0.58 1.56; H24 4.49 1.42 3.08; C25 1.82 1.44 3.01; H26 1.68 2.40 2.50; H27 0.82 0.98 3.18; H28 2.25 1.62 4.00; N29 2.11 0.16 0.87; C30 -2.06 2.59 2.74; H31 -1.38 3.24 2.19; H32 -1.60 2.32 3.71; H33 -2.99 3.16 2.94; N34 -2.36 1.36 1.99; C35 -3.27 0.54 2.78; H36 -3.45 -0.42 2.30; H37 -4.25 1.05 2.92; H38 -2.84 0.37 3.78; Mo(s) -0.83 1.03 -2.02; Si(s) 0.19 -1.24 -1.03; Mo(s) -2.49 -1.05 -1.01; Mo(s) 1.84 1.36 -0.87; Si(s) -0.28 2.56 -0.01; Si(s) -2.40 1.34 0.17; Mo(s) 3.03 -0.99 -0.75"}}, "notes": ["Whatever has over nine atoms other than H is in a wider cell than the rest. Each energy is taken against its own cell's clean slab."], "run_times": ["a search for a fragment's poses with the learned potential PET-MAD (128 atoms): 1,954 s on 16 vCPUs (Intel Xeon).", "a search for a step's saddles with the learned potential PET-MAD (128 atoms): 4,538 s on 16 vCPUs (Intel Xeon).", "rev-vdW-DF2 search for a saddle and its ends in our DFT code, with the learned potential PET-MAD choosing the steps (128 atoms): 1,470 s on 16 vCPUs (AMD EPYC).", "rev-vdW-DF2 relaxation of a slab in our DFT code (90 atoms): 49 s on 16 vCPUs (AMD EPYC).", "rev-vdW-DF2 single point on a slab in our DFT code, with a search for lower electronic states, 2 runs (90 atoms): 79 to 846 s each on 16 vCPUs (AMD EPYC, Intel Xeon).", "r²SCAN+rVV10 single point on a slab in our DFT code, with a search for lower electronic states, 2 runs (90 to 128 atoms): 182 to 487 s each on 16 vCPUs (AMD EPYC, Intel Xeon).", "optB88-vdW single point on a slab in our DFT code, with a search for lower electronic states, 2 runs (90 to 128 atoms): 133 to 248 s each on 16 vCPUs (Intel Xeon).", "RPBE single point on a slab in our DFT code, with a search for lower electronic states, 2 runs (90 to 128 atoms): 69 to 86 s each on 16 vCPUs (AMD EPYC).", "searches for saddles and their ends with a learned potential, and not DFT (128 atoms): 35 s on one shared H100.", "rev-vdW-DF2 single point on a slab in our DFT code, with a search for lower electronic states (128 atoms): 217 s on 32 vCPUs (AMD EPYC).", "rev-vdW-DF2 force constants of an adsorbate by finite differences in our DFT code, 7 runs (128 atoms): 1,569 to 7,104 s each on 16 vCPUs (AMD EPYC, Intel Xeon)."]}